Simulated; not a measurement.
{"formula": "C12H18N8O6", "space_group": "P-1", "property": "Bader charges", "method": {"name": "r²SCAN+rVV10, with Bader's analysis of the density", "program": "our DFT code", "known_error": "In our tests on over 100 crystals, our DFT code's and VASP's mean charges of an element differed by 0.01 e in the median, and by about 0.3 e at most, in perchlorates, where our DFT code's match a calculation with all the electrons."}, "notes": ["Sites are numbered by element in the order of the structure's list, and are given only where an element's atoms differ by 0.05 e or more.", "A Bader charge is not an oxidation state: in a salt it's usually smaller, and in an alloy it also counts how the atoms share the space.", "Our own script averages the atoms' charges, and gives any maximum of the density on a bond between two like atoms of a non-metal or metalloid to those atoms.", "The remaining notes are on the crystal's structure and ground state.", "In a crystal of molecules, the gap in r²SCAN+rVV10 was typically 35 to 45% narrower than by G₀W₀ in our tests."], "values": {"mean_charges_e": {"C": 0.53, "H": 0.18, "O": -0.58, "N": -0.77}, "charges_of_unlike_sites_e": {"C1": 0.02, "C2": 0.61, "C3": 0.35, "C4": 0.05, "C5": 1.68, "C6": 0.47, "H1": 0.11, "H2": 0.02, "H3": 0.01, "H4": 0.08, "H5": 0.18, "H6": 0.55, "H7": 0.11, "H8": 0.05, "H9": 0.5, "O1": -0.55, "O2": -0.61, "O3": -0.58, "N1": 0.88, "N2": -1.27, "N3": -1.31, "N4": -1.36}, "mean_basin_volumes_Å3": {"C": 8.3, "H": 4.9, "O": 16.0, "N": 11.8}}, "structure": {"cell": {"a": 4.637, "b": 7.476, "c": 12.053, "alpha": 99.75, "beta": 97.39, "gamma": 110.19}, "sites": [["C", "2i", 0.0345, 0.4143, 0.016], ["C", "2i", 0.189, 0.2092, 0.2579], ["C", "2i", 0.2571, 0.7723, 0.0101], ["C", "2i", 0.3496, 0.2591, 0.3719], ["C", "2i", 0.3778, 0.9702, 0.2073], ["C", "2i", 0.473, 0.8462, 0.6005], ["H", "2i", 0.0436, 0.2881, 0.2328], ["H", "2i", 0.1343, 0.45, 0.1079], ["H", "2i", 0.2088, 0.3875, 0.9695], ["H", "2i", 0.1972, 0.892, 0.9874], ["H", "2i", 0.3322, 0.8203, 0.516], ["H", "2i", 0.3289, 0.0712, 0.6604], ["H", "2i", 0.3293, 0.3727, 0.435], ["H", "2i", 0.4281, 0.7495, 0.9604], ["H", "2i", 0.468, 0.2465, 0.8379], ["O", "2i", 0.0644, 0.5775, 0.3529], ["O", "2i", 0.0999, 0.1844, 0.613], ["O", "2i", 0.2962, 0.4063, 0.7743], ["N", "2i", 0.1107, 0.3396, 0.6786], ["N", "2i", 0.1993, 0.069, 0.177], ["N", "2i", 0.4107, 0.832, 0.1311], ["N", "2i", 0.4619, 0.989, 0.6822]], "relaxed_in": "r²SCAN+rVV10", "starting_structure": "a measured one from the Crystallography Open Database"}, "ground_state": {"method": "r²SCAN+rVV10", "program": "our DFT code", "energy_above_hull_meV_per_atom": 352, "magnetic_order": "none"}, "notes_on_the_results": {"notes": ["The remaining notes are on the crystal's structure and ground state.", "Its volume ends 8% smaller than in the measured structure from which it began. The calculation leaves out thermal and zero-point expansion."]}, "run_times": {"this_property": ["Our DFT code, r²SCAN+rVV10 single point with Bader charges (44 atoms, 120 k-points): 31 s on 16 vCPUs (AMD EPYC)."]}}